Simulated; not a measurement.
{"formula": "LaTiNbO6", "space_group": "C2", "property": "core-level binding energy in X-ray photoemission", "of": {"line": "La 3d5/2"}, "method": {"name": "HSE06 without the valence electrons' spin–orbit coupling, with a core electron taken out of one atom in a supercell of 54 atoms, and the valence electrons relaxed (ΔSCF)", "program": "dft", "known_error": "In our tests without moments, this calculation in HSE06 put 15 measured lines of elements past Ti too low by 0.4 to 2.8 eV, so only differences between one element's crystals should be set against measurements."}, "notes": ["The hole leaves the supercell charged. The DFT code adds 0.49 eV for its periodic images, with the electrons' permittivity of 4.1 to 5.2 that it gives in r²SCAN.", "Counted from the valence band's top, an energy tells as much of that top as of the atom's charge, and a spectrum that is counted from the Fermi level would lie higher.", "A real line of La is often split, since a hole can change the filling of the f shell or couple to it, and this gives only one energy for it.", "The sites of La are numbered as the structure lists them, and a value without a site is the mean over its atoms.", "The energies are the calculation's own, with no measured line to set their scale. In the supercell, the DFT code's search for a lower state of the electrons was off. Satellites, vibrations and surfaces are left out.", "The remaining notes are on the crystal's structure and ground state.", "In a wide-gap oxide of Ti, V, Nb, Ta, Mo or W, the gap in r²SCAN is typically 0 to 15% below the measured edge of absorption, by our tests."], "structure": {"cell": {"a": 11.191, "b": 8.858, "c": 5.273, "beta": 115.06}, "sites": [["La", "2a", 0, 0, 0], ["La", "2b", 0, 0.3796, 0.5], ["Ti", "4c", 0.236, 0.6059, 0.2023], ["Nb", "4c", 0.2304, 0.77, 0.6955], ["O", "4c", 0.1411, 0.6063, 0.7931], ["O", "4c", 0.1406, 0.1498, 0.4041], ["O", "4c", 0.141, 0.2279, 0.9029], ["O", "4c", 0.1406, 0.7678, 0.2865], ["O", "4c", 0.1404, 0.9343, 0.7724], ["O", "4c", 0.1462, 0.4467, 0.2785]], "relaxed_in": "r²SCAN", "starting_structure": "a calculated one from the Materials Project"}, "values": {"binding_energy_from_the_valence_band_top_eV": 827.18, "binding_energy_from_the_valence_band_top_by_site_eV": {"La1": 827.18, "La2": 827.17}, "counted_from": "the valence band's top"}, "ground_state": {"method": "r²SCAN", "program": "dft", "energy_above_hull_meV_per_atom": 14, "magnetic_order": "none"}, "notes_on_the_results": {"notes": ["The same calculation in plain r²SCAN gives a mean of 829.46 eV. Part of that difference is the core's own, and alike in all of the element's crystals.", "The remaining notes are on the crystal's structure and ground state.", "The crystal lies 14 meV per atom above another structure of this formula, one from the Materials Project in space group Pna2_1."]}, "run_times": {"this_property": ["HSE06 single point (18 atoms, 18 k-points): 15 s on 16 vCPUs (AMD EPYC).", "r²SCAN DFPT permittivity and Born charges with their ground state (18 atoms, 45 k-points, further k-points of its own for the field's response): 12 s on 16 vCPUs (AMD EPYC).", "pydefect, image-charge correction: 3 s on 4 vCPUs (AMD EPYC).", "HSE06 ΔSCF core-level binding energy from a ground state and a spin-polarised core-hole run, 2 runs (54 atoms, 6 k-points): 29 to 30 min each on 16 vCPUs (AMD EPYC).", "r²SCAN single point (18 atoms, 18 k-points): 10 s on 4 vCPUs (Intel Xeon).", "r²SCAN ΔSCF core-level binding energy from a ground state and a spin-polarised core-hole run, 2 runs (54 atoms, 6 k-points): 56 to 85 s each on 16 vCPUs (AMD EPYC).", "Together these used 17 vCPU-hours."]}}